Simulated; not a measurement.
{"formula": "La5Co2", "space_group": "C2/c", "property": "surface energy and work function", "of": {"face": "(1 0 0)", "termination": "La, with Co at 1.76 Å beneath it as cut"}, "method": {"name": "r²SCAN on a slab", "program": "dft", "known_error": "In our r²SCAN tests, work functions were 0.2 eV too low on average and up to 0.7 (37 faces of 16 crystals), and five elements' mean surface energies within 21% of measurement; compounds' are untested."}, "notes": ["The slab has no spin, so any moment that Co would take up at the face is left out.", "The surface stress is rough: in our test on one face of a metal, it went from 0.8 to 1.9 N/m with the mesh and the thickness.", "The cut breaks 29.0 La–La (3.42 to 3.89 Å) and 8.3 La–Co (3.26 Å) bonds per nm², for the two new faces together.", "The slab is bare and stoichiometric. A learned potential (PET-OMat) chose its cut and starting positions, from which r²SCAN relaxed it. A reconstruction may have been missed, and no other thickness was tried.", "The remaining notes are on the crystal's structure and ground state.", "r²SCAN puts the magnetic metals Cr, Fe and Co too low in energy beside many of their compounds, so one that has been made can seem unstable, most of all where that element is among its competing phases."], "structure": {"cell": {"a": 16.585, "b": 6.858, "c": 7.046, "beta": 92.93}, "sites": [["La", "4e", 0, 0.0842, 0.25], ["La", "8f", 0.092, 0.3728, 0.883], ["La", "8f", 0.2156, 0.0705, 0.3478], ["Co", "8f", 0.1095, 0.2163, 0.5921]], "relaxed_in": "r²SCAN", "starting_structure": "a calculated one from the Alexandria database", "slab": {"atoms": 28, "thickness_A": 16.6, "surface_cell": {"a": 6.86, "b": 7.05, "gamma": 90.0}}}, "values": {"surface_energy_J_per_m2": 0.75, "work_function_eV": 2.56, "tensile_surface_stress_averaged_over_directions_N_per_m": 0.6, "outer_atoms_move_out_from_slab_middle_A": {"La": -0.18}}, "ground_state": {"method": "r²SCAN", "program": "dft", "energy_above_hull_meV_per_atom": 29, "magnetic_order": "none"}, "run_times": {"this_property": ["The learned potential PET-OMat, first guess at the structure, which DFT may not use (14 atoms): 10 s on 4 vCPUs (AMD EPYC).", "The learned potential PET-OMat, screening and relaxations of candidate slabs, 3 runs (at most 112 atoms): from 70 s (1 face) to 4.5 min (14 faces) on 16 vCPUs, summing to 7.0 min.", "r²SCAN relaxation in a fixed cell, 4 runs (28 atoms, cell with vacuum): from 77 s (30 k-points, 7 steps) to 2.9 min (30 k-points, 11 steps) on 16 vCPUs (AMD EPYC), summing to 8.1 min.", "r²SCAN single point, 7 runs: from 25 s (14 atoms, 8×8×8 k-mesh) to 8.5 min (28 atoms, 56 k-points, cell with vacuum) on 16 vCPUs, summing to 18 min.", "Together these used 8.8 vCPU-hours.", "These runs were for 4 cuts of its faces together."]}}